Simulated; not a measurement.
{"formula": "CsCl", "space_group": "Pm-3m", "property": "the optical frequencies, with the atoms that move in each", "method": {"name": "lattice dynamics at Γ, starting from the crystal as relaxed in r²SCAN+rVV10", "program": "our DFT code", "run_in": "r²SCAN+rVV10", "as_run": ["Our DFT code calculated the vibrations at Γ from displacements in r²SCAN+rVV10, for the relaxed crystal."], "in_general": "The harmonic frequencies at the zone centre of the primitive cell are calculated in the ground state's own method and magnetic order, for a metal or an insulator. They leave out the longitudinal shift, anharmonicity and the rest of the zone, so they can't show that a crystal is stable. Against 15 or more crystals' measurements, r²SCAN's and HSE06's highest frequency was typically 2 or 3% off, more if soft. Our DFT code gives the force constants, or VASP the forces on displaced atoms, from which our own scripts take them. The scripts impose the crystal's symmetry and the acoustic sum rule, and find the modes."}, "notes": ["Our DFT code calculated the vibrations at Γ from displacements in r²SCAN+rVV10, for the relaxed crystal."], "values": {"lowest_optical_vibration_at_Γ_in_cm⁻¹": 107, "highest_vibration_at_Γ_without_the_longitudinal_shift_in_cm⁻¹": 107}, "structure": {"cell": {"a": 4.085}, "sites": [["Cs", "1a", 0, 0, 0], ["Cl", "1b", 0.5, 0.5, 0.5]], "relaxed_in": "r²SCAN+rVV10", "starting_structure": "a measured one from the Crystallography Open Database"}, "notes_on_the_results": {"notes": ["Optical vibrations at Γ in cm⁻¹: 107 (×3). Its kinetic energy is 79% Cl and 21% Cs. In a polar crystal these are the transverse frequencies.", "Each element's frequency in cm⁻¹, if one of its atoms moved in every primitive cell, all in step, with the other atoms held, as a root mean square over sites and directions: Cs 49 and Cl 95. The root mean square of all the frequencies at Γ, with the three acoustic ones as zero, is 76 cm⁻¹."]}, "run_times": {"this_calculation": ["Our DFT code, r²SCAN+rVV10 finite-difference Γ-point phonons with their ground state (2 atoms, 128 k-points): 19 s on 4 vCPUs (Intel Xeon)."]}}